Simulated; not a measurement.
{"formula": "Li2GeO3", "space_group": "Cmc2_1", "property": "Seebeck coefficient against doping and temperature", "of": {"carriers": "electrons"}, "method": {"name": "Boltzmann equation at a constant relaxation time, on HSE06's bands with spin–orbit coupling, as our own script fitted them to its levels and r²SCAN's", "program": "The DFT code and BoltzTraP2 26.3.1", "known_error": "In our only tests with gaps over 1 eV in r²SCAN, on three oxides and TiCoSb, whose gaps reach 2.2 eV, it fell short of all 14 measured coefficients, typically by a third."}, "notes": ["BoltzTraP2 interpolated the bands from 183 k-points that symmetry leaves distinct, and misses further points near the edges by about 2 meV.", "Each mass is that of one parabolic band with as many electrons and the same conductivity or Seebeck coefficient.", "The values without an axis are for grains of all orientations side by side.", "While one sign of carrier conducts, the coefficient depends on how the relaxation time changes with energy, and not on its length. The second set of values has scattering in proportion to the density of states, which in doped crystals missed measurements by more, nearly always falling short, and sometimes had the wrong sign.", "The highest power factor is sought among the dopings of 10¹⁷ to 10²¹ per cm³ that give the coefficient the carriers' own sign, and leave the Fermi level within 0.5 eV of the gap.", "Doping only moves the Fermi level in the static crystal's bands, which is crude at 10²¹ per cm³. Phonon drag and polarons are left out, and whether the crystal can be so doped or so heated isn't calculated.", "The remaining notes are on the crystal's structure and ground state.", "The gap in r²SCAN is typically 20 to 30% too narrow, by our tests."], "caution": "Some of these results are doubtful; see the notes after them.", "values": {"net_doping_per_cm3": [1e+18, 1e+19, 1e+20, 1e+21], "seebeck_coefficient_microvolt_per_K": {"300 K": [-411, -220, -72, null], "600 K": [-502, -306, -130, null], "900 K": [-556, -358, -174, null]}, "seebeck_coefficient_with_scattering_by_density_of_states_microvolt_per_K": {"300 K": [-361, -176, -47, null], "600 K": [-452, -258, -92, null], "900 K": [-504, -308, -128, null]}, "seebeck_coefficient_by_axis_microvolt_per_K": {"a": {"300 K": [-411, -219, -72, null], "600 K": [-501, -305, -129, null], "900 K": [-554, -357, -172, null]}, "b": {"300 K": [-411, -220, -72, null], "600 K": [-502, -306, -130, null], "900 K": [-555, -358, -173, null]}, "c": {"300 K": [-412, -220, -73, null], "600 K": [-503, -307, -131, null], "900 K": [-557, -360, -175, null]}}, "conductivity_over_relaxation_time_1e18_per_ohm_m_s": {"300 K": [0.052, 0.52, 5.0, null], "600 K": [0.051, 0.51, 4.9, null], "900 K": [0.049, 0.49, 4.8, null]}, "conductivity_over_relaxation_time_by_axis_1e18_per_ohm_m_s": {"a": {"300 K": [0.049, 0.48, 4.6, null], "600 K": [0.047, 0.47, 4.5, null], "900 K": [0.045, 0.45, 4.4, null]}, "b": {"300 K": [0.05, 0.5, 4.8, null], "600 K": [0.048, 0.48, 4.7, null], "900 K": [0.047, 0.47, 4.5, null]}, "c": {"300 K": [0.059, 0.58, 5.6, null], "600 K": [0.057, 0.57, 5.5, null], "900 K": [0.055, 0.55, 5.4, null]}}, "fermi_level_above_the_conduction_band_bottom_eV": {"300 K": [-0.06, 0.01, 0.14, null], "600 K": [-0.17, -0.05, 0.12, null], "900 K": [-0.31, -0.12, 0.1, null]}, "conductivity_mass_in_electron_masses": {"300 K": [0.54, 0.54, 0.56, null], "600 K": [0.55, 0.56, 0.58, null], "900 K": [0.57, 0.58, 0.59, null]}, "seebeck_mass_in_electron_masses": {"300 K": [0.53, 0.53, 0.54, null], "600 K": [0.53, 0.53, 0.54, null], "900 K": [0.54, 0.54, 0.55, null]}, "highest_power_factor_over_relaxation_time_1e10_W_per_m_K2_s": {"300 K": 3.0, "600 K": 8.3, "900 K": 15}, "doping_at_that_power_factor_per_cm3": {"300 K": 3e+19, "600 K": 9e+19, "900 K": 2e+20}, "seebeck_coefficient_at_that_power_factor_microvolt_per_K": {"300 K": -131, "600 K": -135, "900 K": -136}, "gap_of_these_bands_eV": 5.67}, "structure": {"cell": {"a": 9.583, "b": 5.449, "c": 4.852}, "sites": [["Li", "8b", 0.1755, 0.158, 0], ["Ge", "4a", 0, 0.3209, 0.4912], ["O", "4a", 0, 0.3655, 0.8621], ["O", "8b", 0.1532, 0.1813, 0.3974]], "relaxed_in": "r²SCAN", "starting_structure": "a measured one from the Crystallography Open Database"}, "ground_state": {"method": "r²SCAN", "program": "dft", "energy_above_hull_meV_per_atom": 5, "magnetic_order": "none"}, "notes_on_the_results": {"notes": ["The bands are r²SCAN's, corrected by a fit to HSE06's own levels at 59 k-points. Near the edges the fit misses a point that is left out of it by about 2 meV, on average.", "The bands have a gap of 5.67 eV, against a gap of 4.48 eV in r²SCAN with spin–orbit coupling.", "Within 0.3 eV of their bottom, the conduction bands have minima at Γ (one valley).", "A null Seebeck coefficient at one doping is where the Fermi level would lie over 0.5 eV beyond the gap, which wasn't calculated.", "The remaining notes are on the crystal's structure and ground state.", "The crystal lies 5 meV per atom above another structure of this formula, one built by analogy with a form of Li₂SnO₃, in space group C2/c."]}, "run_times": {"this_property": ["r²SCAN+SOC single point with band energies, 5 runs (12 atoms, 96 k-points): from 8 s (bands at 12 k-points) to 19 s (bands at 132 k-points) on 16 vCPUs (AMD EPYC), summing to 64 s.", "Gaussian-process model of a hybrid's correction to the bands, 3 runs: 1 to 3 s each on 4 vCPUs (AMD EPYC), summing to 6 s.", "HSE06+SOC single point with band energies, 2 runs (12 atoms, 36 k-points, light settings): 75 s (bands at 20 k-points) and 2.2 min (bands at 27 k-points) on 16 vCPUs (AMD EPYC).", "BoltzTraP2, band interpolation and Boltzmann transport (12 atoms, 18 bands, 183 irreducible k-points): 11 s on 4 vCPUs (AMD EPYC).", "BoltzTraP2, band interpolation and search for valleys (12 atoms, 18 bands, 183 irreducible k-points): 4 s on 4 vCPUs (AMD EPYC).", "Together these used 73 vCPU-minutes."]}}